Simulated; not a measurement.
{"formula": "Sr5Ge2N6", "space_group": "C2/c", "property": "point defect", "of": {"defect": "O on N's site", "site": ["N", "8f", 0.0564, 0.4613, 0.373]}, "method": {"name": "HSE06 supercell at one k-point, with the atoms held where r²SCAN left them after a search in PBEsol, and corrected for its size", "program": "VASP 6.6.1, with our DFT code for the band gap and the permittivities, and pydefect 0.10.1 for the correction", "known_error": "Twenty donors' levels were 0.13 eV from measured ones on average, but the eight deeper than 0.1 eV were 0.3 off and the worst 1.2."}, "notes": ["Charges from +1 to −1 were calculated, in a supercell of 78 atoms whose images lie 10.4 Å apart. There, at one mean-value k-point, away from Γ, VASP relaxed twelve defect structures with PBEsol, and then, with r²SCAN, the best at each charge that the defect held. A relaxation stops, often at its first step in the second functional, once it is predicted to gain under 4 meV more in the first or 8 meV in the second, and that gain is counted. One that runs out of steps may have up to 50 meV left. The size correction (after Kumagai and Oba) uses a static permittivity of 17 to 37 by axis. Of three sites it is on the one that is lowest at a charge of +1, by 0.14 and 0.38 eV in PBEsol. Its other charges were started only there, and on another site its levels may differ.", "Only the nearest neighbours are listed, so longer bonds may be left out.", "The remaining notes are on the crystal's structure and ground state.", "The gap in r²SCAN is typically 20 to 30% too narrow, by our tests."], "caution": "Some of these results are doubtful; see the notes after them.", "values": {"host_band_gap_eV": 2.51, "stable_charges": [1, 0], "transition_levels": [{"charges": "+1/0", "above_valence_band_eV": 2.51, "below_conduction_band_eV": 0.0, "kind": "shallow donor"}]}, "structure": {"cell": {"a": 10.381, "b": 6.556, "c": 13.561, "beta": 100.17}, "sites": [["Sr", "4e", 0, 0.1215, 0.25], ["Sr", "8f", 0.0581, 0.2344, 0.9968], ["Sr", "8f", 0.1553, 0.4122, 0.7155], ["Ge", "8f", 0.223, 0.3746, 0.4239], ["N", "8f", 0.0564, 0.4613, 0.373], ["N", "8f", 0.1484, 0.0435, 0.6483], ["N", "8f", 0.2169, 0.0744, 0.4364]], "relaxed_in": "r²SCAN", "starting_structure": "a calculated one from the Materials Project"}, "ground_state": {"method": "r²SCAN", "program": "our DFT code", "energy_above_hull_meV_per_atom": 0, "magnetic_order": "none"}, "notes_on_the_results": {"notes": ["VASP then ran HSE06 on three of the defect's structures and on the perfect cell, with the atoms held. Those are the states that were stable in r²SCAN or might become so, and the hybrid hasn't tested any other charge. The valence-band top is the perfect cell's highest level, moved by r²SCAN's step from its k-point to the true top, and the gap of 2.5 eV is HSE06's by our DFT code.", "As the Fermi level rises through the gap, the defect's charge goes from +1 to 0. (+1/0) is shallow: no deeper state of its electron was found, and a hydrogen-like model with a calculated band mass of 0.31 free-electron masses binds it by under 0.01 eV. No negative state was found to be stable in the gap (though the crossing (+1/−1) lies only 0.26 eV inside the conduction band).", "Counting from the valence-band top, the study from r²SCAN's energies, in the same gap, has (+1/0) shallow, under 0.01 eV from the conduction-band bottom by a hydrogen-like model.", "At a charge of +1, it has 1 Ge at 1.87 Å and 4 Sr at 2.47 to 2.81 Å, where N had 1 Ge at 1.84 Å and 4 Sr at 2.46 to 2.74 Å.", "In HSE06 some of the charge is in a band at a charge of 0, so that state is left out.", "These further numbers aren't settled. A state at a charge of 0 isn't counted, since some of the charge is in a band. If it is counted, then by HSE06's own states, at +1, 0 and −1, (+1/0) lies 0.45 eV inside the conduction band. The energy of so spread an electron depends on the cell. At its one k-point, the perfect crystal's lowest empty level lies 0.70 eV above the conduction-band bottom, and the electron gains up to 0.10 eV by exchange with itself.", "A shallow level's depth isn't the hybrid's own, since the model takes its mass and permittivity from the study in r²SCAN. HSE06 often makes so wide a gap too narrow, by a few tenths of an eV or, in the widest, by over 2 eV, so levels may lie further from one edge or both than is given, and one just inside the true gap may be missed."]}, "run_times": {"this_property": ["Our DFT code, r²SCAN single point (26 atoms, 24 k-points): 23 s on 4 vCPUs (AMD EPYC).", "Our DFT code, HSE06 single point with band energies (26 atoms, 30 k-points, bands at 3 k-points): 4.0 min on 16 vCPUs (AMD EPYC).", "Our DFT code, r²SCAN single point with band energies (26 atoms, 50 k-points, bands at 4 k-points): 26 s on 16 vCPUs (Intel Xeon).", "Our DFT code, r²SCAN DFPT Γ-point phonons, permittivity and Born charges with their ground state (26 atoms, 32 k-points, further k-points of its own for the field's response): 2.4 min on 16 vCPUs (AMD EPYC).", "Our DFT code, r²SCAN DFPT Γ-point phonons with their ground state (26 atoms, 147 k-points): 4.1 min on 16 vCPUs (AMD EPYC).", "pydefect, finite-size charge corrections, 16 runs: 2 to 4 s each on 4 vCPUs (AMD EPYC), summing to 49 s.", "Its runs, timed or not, include those on the perfect crystal, and the semilocal search for the defect's structures."]}}